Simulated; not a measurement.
{"formula": "LiTiS2", "space_group": "P-3m1", "property": "phonon-limited electrical resistivity", "method": {"name": "An attempt at harmonic phonons and their coupling to the electrons by linear response in r²SCAN, without spin–orbit coupling, and then at the Boltzmann equation, whose result our own script scales to the converged plasma energy", "program": "dft", "known_error": "In our tests it gave 0.35 to 1.6 times the measured resistivities of 37 compounds, and typically 0.85 times."}, "notes": ["Spin fluctuations are left out, and if they are strong here they would add to the resistivity.", "The remaining notes are on the crystal's structure and ground state.", "Without a U, r²SCAN can turn an insulating sulfide or selenide with moments into a metal, as r²SCAN did GaV₄S₈ in our tests, though most such metals had no gap in HSE06 either.", "r²SCAN can give a metal moments that are too large, or that the real one lacks, and can choose the wrong order."], "caution": "Some of these results are doubtful; see the notes after them.", "values": {"resistivity_300K_microohm_cm": null}, "structure": {"cell": {"a": 3.479, "c": 6.158}, "sites": [["Li", "1a", 0, 0, 0], ["Ti", "1b", 0, 0, 0.5], ["S", "2d", "1/3", "2/3", 0.2647]], "relaxed_in": "r²SCAN", "starting_structure": "a measured one from the Crystallography Open Database"}, "ground_state": {"method": "r²SCAN", "program": "dft", "energy_above_hull_meV_per_atom": 0, "magnetic_order": "ferromagnetic", "kind_of_order_is_decided_in_this_method": false}, "notes_on_the_results": {"notes": ["No value is given. The ground state has moments, which a run in PBEsol didn't keep, and this calculation is of the crystal without them.", "The run's numbers follow all the same. They may be far off.", "The DFT code relaxed the crystal again in r²SCAN, where its volume is 1.6% smaller. Linear response gave its harmonic phonons and their coupling to the electrons, on a mesh that stands for a supercell 13 Å wide. The electrons' smearing of 0.4 eV, with which the phonons were calculated, can hide a weak charge-density wave. For the sums over the Fermi surface, the phonons and their coupling were interpolated onto a much denser mesh.", "By the Boltzmann equation, phonons give a perfect crystal 91.7 μΩ cm at 300 K, as the inverse of its mean conductivity. It is 66.7 in the plane of a and b, and 367 along c.", "Carriers, in r²SCAN: a plasma energy of 3.73 eV, 0.53 states per eV per atom at the Fermi level, and a root mean square speed of 0.40 × 10⁶ m/s. The plasma energy is a root mean square over directions. It is 4.43 in the plane of a and b, and 1.57 along c.", "Scattering: λ = 0.74, and λ_tr = 1.19 with each collision counted by how much it turns the current. Half of λ_tr comes from phonons under 12.3 meV. The lifetime, by Drude's formula, is 3.84 fs.", "In μΩ cm, the resistivity is 1207 λ_tr over the square of the plasma energy in eV, times 0.96 for how fully 300 K excites the phonons, and times 0.93 for the rest: the current favours the states that scatter least, and the bands change within kT of the Fermi level. With only the temperature and the phonons' excitation changed, as in Ziman's formula, it rises by 0.360% per K at 300 K, and falls to 15.9 μΩ cm at 77 K, where that formula errs high. Half of the resistivity at 77 K comes from phonons under 11.8 meV.", "The mean free path, weighted by the current, is 1.70 nm. That is so short that a real crystal's resistivity would begin to saturate, below this value. A square wire 8 nm wide along a, the best of three directions at right angles, would have 76.8 μΩ cm, if its walls scatter every electron diffusely. Wires in other directions may differ: in our two tests on cubic metals, they gave up to 7% more in NiAl, and about twice as much in ReO₃.", "By Drude's formula, the resistivity is scaled from the plasma energy on the Fermi surface's mesh to the converged one. The mean free path isn't scaled, and its change with the mesh isn't given. With an eighth of the points on the mesh for the Fermi surface, the resistivity comes out 9% lower, and changes by up to 9% along single directions, and the wire's differs by 7%. That is usually mostly the coarser mesh's own error, and no error bar. The full mesh's density of states is within 3% of the converged one. The phonons' own mesh wasn't refined. At q = (0, 0, 0.5) and q = (0.5, 0, 0.5) in the reciprocal axes of the cell that is given, where a distortion would double the primitive cell, the phonons are merely interpolated, so an instability there could be missed. Correcting the interpolated phonons on a finer mesh of k-points moves λ by an estimated 19%, so it is rougher than usual.", "The remaining notes are on the crystal's structure and ground state.", "The magnetic order is undecided, since the lowest states are too close to rank with confidence."]}, "run_times": {"this_property": ["r²SCAN single point (4 atoms, 196 k-points): 5 s on 4 vCPUs (AMD EPYC).", "r²SCAN relaxation (4 atoms, 648 k-points, 6 steps): 8 s on 4 vCPUs (Intel Xeon).", "r²SCAN relaxation (4 atoms, 3,993 k-points, 3 steps): 9 s on 16 vCPUs (AMD EPYC).", "r²SCAN DFPT electron–phonon coupling with its ground state, Boltzmann resistivity and Eliashberg equations (4 atoms, 288 k-points, 36-point q-mesh, 7,776-point fine k- and q-mesh): 23 min on 16 vCPUs (AMD EPYC).", "Together these used 6.1 vCPU-hours."]}}